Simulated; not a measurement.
{"step": "Al(CH3)2Cl* + RuF5* → Al(CH3)2ClF* + RuF4*", "face": "RuAl(110)", "about": "Part of a network of reactions for the thermal atomic layer deposition of RuAl on itself. The slab was cut from the crystal at rev-vdW-DF2's lattice (a = 2.993 Å), and is 6.3 Å thick, with its lowest 50% of atoms held and Al and Ru outermost. In rev-vdW-DF2 its surface energy is 42% above that of the lowest face that was tried, (100), at chemical potentials midway between those of the film's equilibria with its two neighbouring solids. In rev-vdW-DF2's tests of this slab with Cl, CO and an adatom, a finer k-mesh than the energies' moved an energy of adsorption by up to 0.007 eV (0.4%), a wider cell (where the site was the same) by 0.01 eV (0.6%), and more held layers by 0.05 eV (2.7%), where the percentages are of those energies' mean size. The clean slab has no moment in rev-vdW-DF2, but r²SCAN+rVV10 has a magnetic state that is 1 meV an atom lower, which isn't used.", "method": "Plane-wave PAW DFT in our DFT code. rev-vdW-DF2 made the structures and vibrations, from starts that learned potentials proposed, and r²SCAN+rVV10, optB88-vdW and RPBE are single points on those structures. optB88-vdW is close kin to rev-vdW-DF2, so their agreement shows little, and RPBE has no dispersion, so it binds large fragments too weakly. A star marks what is adsorbed. Each fragment is alone in its cell on a clean face, where a film that grows is crowded and rough. Energies are electronic, with no zero-point energy unless they say so. The slab is Al56Ru56, with its lowest 56 atoms held, in a cell of 1.77 nm² by 25 Å, with a dipole correction. Its k-mesh is 2×2 shifted for structures and 3×3 shifted for energies, which are extrapolated from a Gaussian smearing of 0.2 eV. Each energy had a search for lower electronic states. rev-vdW-DF2's also tested for a magnet, and the other methods have spin only where it found one. Wavenumbers are with the slab held still, so by the reduced mass the stretch of a bond to one of its atoms is too low, by up to about half where that atom is much the lighter. Reactants and products are each at their lowest found, and apart, from runs that aren't among those timed here. For a metal complex that any cycle doses, a whole silane, H2, O2, O3 and N2O, that is only among the forms in which it lands from the gas. Atoms count as bonded within 1.22 times the sum of their covalent radii plus 0.1 Å, and hollows of different stacking aren't told apart.", "search": "The learned potential PET-MAD began 36 scans and 80 guesses with the bonds half made, and refined the lowest. Another learned potential climbed from 32 copies of the lowest tops. DFT tried 1 of the lowest paths, and a lower one may exist. Moves between sites and conformers are taken to be faster than the step. One calculator jumped between all these structures, which is the likely cause of any warning on its trajectory's energy.", "known_errors": ["Against 15 barriers of small molecules on Ru, Rh, Ir and NiAl, derived from measurements (three are those of functionals that match molecular beams, one of them RPBE), the mean absolute error was 0.41 eV (46% of the mean size) in rev-vdW-DF2, 0.50 (55%) in r²SCAN+rVV10, 0.35 (39%) in optB88-vdW and 0.16 (18%) in RPBE. On average rev-vdW-DF2 put the 7 from the gas 0.56 eV (77%) too low, the 5 splittings on the surface 0.29 eV (31%) too low and the 3 recombinations 0.28 eV (22%) too high. In rev-vdW-DF2, 29 differences between them of over 0.2 eV (0.87 on average) were 58% off, and 86% had the right sign. So rev-vdW-DF2 missed our pass mark (0.2 eV and 25%, with differences under 50% off and 85% right in sign). RPBE met it. Trends between faces are barely tested. No measured case had a halogen, a precursor or a large ligand, or was on Mo or a silicide.", "In all 26 whole reactions that were checked against tabulated enthalpies (of metal halides, carbonyls and RuO₄), all four methods put the way from the gaseous precursor to the film too far uphill, by a mean 1.6 to 1.9 eV a molecule (47% to 57% of the mean size). Their spread doesn't show this error, and how it's shared among the steps is unknown.", "A random 162 steps were searched again on PET-MAD alone, about three times as hard and from another seed. In rev-vdW-DF2 its top was over 0.1 eV lower (about 14% of a typical barrier) in 24, and that much higher in 11. Only 10 of the lower ones were converged saddles that lead to the products, and those were at most 0.5 eV lower.", "As a test of the program alone, VASP made r²SCAN+rVV10 single points on the same structures for 1099 steps of smaller fragments without spin. Its barriers differed from our DFT code's by a mean 0.004 eV (0.6% of their mean size), and by at most 0.03."], "outcome": "On the lowest proposed path DFT couldn't converge this step's saddle, so the barrier is only an estimate, which may be too high or too low. The top is no stationary point: DFT relaxed it with its reacting coordinates held where PET-MAD's path was highest, and with springs on any other bond within the adsorbate that was about to part. ", "reaction_energy_eV": {"rev-vdW-DF2": -1.24, "r²SCAN+rVV10": -1.2, "optB88-vdW": -1.2, "RPBE": -0.96, "range": "0.28 eV, 24% of their mean size (0.04 eV without RPBE)", "signs": "agree"}, "in_rev-vdW-DF2": {"apart": {"Al(CH3)2Cl*": "Al to 1 Al and 2 Ru; C to 1 Ru; Cl to 1 Ru", "RuF5*": "Ru to 2 Al and 1 Ru; F to 1 Al (×4)", "Al(CH3)2ClF*": "Al to 2 Al and 1 Ru; C to 2 Ru; H to 1 Ru; Cl to 1 Al and 2 Ru; F to 1 Al", "RuF4*": "Ru to 4 Al and 1 Ru; F to 1 Al (×4)"}, "at_the_top": {"bonds_to_the_slab_Å": {"Al1–Ru(s)": [2.47, 2.77], "Al1–Al(s)": [2.79], "C2–Ru(s)": [2.36], "Cl10–Ru(s)": [2.57], "Ru11–Ru(s)": [2.49, 2.6], "Ru11–Al(s)": [2.8, 2.96], "F12–Al(s)": [1.84], "F13–Al(s)": [1.84], "F15–Ru(s)": [2.14], "F16–Ru(s)": [2.2]}, "own_bonds_Å": {"Al1–C2": 2.12, "Al1–H5": 2.01, "Al1–C6": 1.97, "Al1–Cl10": 2.25, "Ru11–F12": 2.1, "Ru11–F13": 2.06, "Ru11–F14": 1.91, "Ru11–F15": 1.99, "Ru11–F16": 2.06}, "bader_charge_e": -1.83, "bader_charges_e": {"Al1": 2.13, "C2": -0.55, "C6": -0.71, "Cl10": -0.72, "Ru11": 1.3, "F12": -0.79, "F13": -0.77, "F14": -0.56, "F15": -0.59, "F16": -0.64}, "work_function_eV": {"clean": 4.91, "with_it": 5.56}, "d_band_centre_of_the_bonded_atoms_when_clean_eV": -0.83, "largest_move_of_a_slab_atom_Å": 0.29, "wavenumbers_cm-1": "41 44 71 74 74 89 97 122 128 132 147 155 164 170 177 188 192 226 227 268 276 310 332 357 358 405 414 439 451 492 578 618 631 656 684 717 1180 1259 1368 1391 1396 1439 2729 2923 2988 2996 2999 3043", "structure_Å": "Al1 0.00 0.00 2.18; C2 2.09 0.23 2.43; H3 2.28 1.24 2.80; H4 3.04 -0.32 2.39; H5 1.63 -0.30 3.31; C6 -0.89 1.25 3.40; H7 -0.77 0.95 4.46; H8 -1.98 1.29 3.21; H9 -0.50 2.27 3.29; Cl10 -0.85 -2.04 2.58; Ru11 7.16 -0.46 2.05; F12 8.33 -2.21 2.08; F13 6.10 1.31 1.97; F14 7.02 -0.46 3.95; F15 8.93 0.45 2.18; F16 5.26 -1.23 2.01; Al(s) -1.12 1.19 -0.08; Ru(s) -1.18 -1.41 0.11; Ru(s) 1.40 0.37 0.18; Al(s) 6.16 1.32 0.13; Al(s) 8.65 -2.31 0.28; Ru(s) 6.13 -1.42 -0.01; Ru(s) 8.65 0.35 0.07"}}, "notes": ["Whatever has over nine atoms other than H is in a wider cell than the rest. Each energy is taken against its own cell's clean slab.", "Past the top further bonds part, to give Al(CH3)F* + RuF4* + CH3* + Cl*, so the path doesn't end at the equation's products, and any backward rate follows only from detailed balance."], "notes_on_the_results": {"doubts": ["RuF4* has a moment, but r²SCAN+rVV10 would make the whole slab a magnet. So that method ran without spin, and its energy includes rev-vdW-DF2's change with spin, of -0.00 eV."]}, "run_times": ["a search for a fragment's poses with the learned potential PET-MAD (122 atoms): 1,011 s on 16 vCPUs (AMD EPYC).", "a search for a step's saddles with the learned potential PET-MAD (128 atoms): 4,655 s on 16 vCPUs (AMD EPYC).", "rev-vdW-DF2 search for a saddle and its ends in our DFT code, with the learned potential PET-MAD choosing the steps (128 atoms): 11,952 s on 16 vCPUs (Intel Xeon).", "rev-vdW-DF2 relaxation of a slab in our DFT code (112 atoms): 59 s on 16 vCPUs (Intel Xeon).", "rev-vdW-DF2 single point on a slab in our DFT code, with a search for lower electronic states, 3 runs (112 to 128 atoms): 43 to 1,091 s each on 16 vCPUs (AMD EPYC, Intel Xeon).", "r²SCAN+rVV10 single point on a slab in our DFT code, with a search for lower electronic states, 2 runs (112 to 128 atoms): 177 to 708 s each on 16 vCPUs (AMD EPYC, Intel Xeon).", "optB88-vdW single point on a slab in our DFT code, with a search for lower electronic states, 2 runs (112 to 128 atoms): 201 to 302 s each on 16 vCPUs (Intel Xeon).", "RPBE single point on a slab in our DFT code, with a search for lower electronic states, 2 runs (112 to 128 atoms): 69 to 71 s each on 16 vCPUs (AMD EPYC).", "searches for saddles and their ends with a learned potential, and not DFT (128 atoms): 15 s on one shared H100.", "rev-vdW-DF2 force constants of an adsorbate by finite differences in our DFT code, 3 runs (128 atoms): 913 to 1,404 s each on 16 vCPUs (AMD EPYC, Intel Xeon)."]}